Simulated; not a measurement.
{"title": "HF breaking the last Si–Si back bond of (*Si)SiHF₂, on Si(111), with one H on each top Si atom", "sort": "cleavage of the last back bond", "process": "chemical etching, by neutral molecules or atoms in a vacuum, with no ions, light or solvent", "equation": "(*Si)SiHF₂ + HF(g) → *SiH + SiHF₃(g)", "notation": "A star marks an atom that is bound to the rest of the solid, a dot a dangling bond, and (g) one molecule or atom in the gas.", "surface": "Si(111), with one H on each top Si atom. In place of one H, a further Si atom with H, F and F was bound to the surface.", "molecules": ["HF, hydrogen fluoride"], "series": [{"series": "A molecule breaks one of a surface atom's bonds (the proton's relay: none; the surface: Si(111), with one H on each top Si atom; the site: 1; the bond: to *Si (a back bond); the atom's end groups: HF₂; the atom's bonds to the solid: 1; the added atom: Si)", "what_changes": "the etchant", "here": "HF"}, {"series": "A molecule breaks one of a surface atom's bonds (the etchant: HF; the surface: Si(111), with one H on each top Si atom; the site: 1; the bond: to *Si (a back bond); the atom's end groups: HF₂; the atom's bonds to the solid: 1; the added atom: Si)", "what_changes": "the proton's relay", "here": "none"}, {"series": "A molecule breaks one of a surface atom's bonds (the etchant: HF; the proton's relay: none; the surface: Si(111), with one H on each top Si atom; the site: 1; the bond: to *Si (a back bond); the atom's bonds to the solid: 1; the added atom: Si)", "what_changes": "the atom's end groups", "here": "HF₂"}, {"series": "A molecule breaks one of a surface atom's bonds (the etchant: HX; the proton's relay: none; the surface: Si(111), with one H on each top Si atom; the site: 1; the bond: to *Si (a back bond); the atom's end groups: HX₂; the atom's bonds to the solid: 1; the added atom: Si)", "what_changes": "the halogen X", "here": "F"}], "method": {"slab": "The slab was cut from the bulk crystal, with 3 bilayers and an H-capped back. The lowest bilayer and its H are held. For this record DFT relaxed all but the 27 held atoms of the slab's 75 (Si₅₅H₁₈F₂), in a periodic cell of 11.53 by 11.53 Å at 120° (1.15 nm²) that is 27.5 Å high.", "dft": "Plane-wave PAW DFT, with a cutoff of 570 eV (around which the plane waves fade out), a 2×2 mesh of k-points shifted from Γ by 0.5 and 0.5 of a step, Gaussian smearing of 0.01 eV and a dipole correction. Each gas is one molecule in a box, at the same cutoff. Structures were converged on r²SCAN+rVV10's own forces, to 0.03 eV/Å unless a doubt says otherwise, by our optimiser, in which a learned potential only chooses the next point. Each energy is then a single point with a search for lower electronic states, magnetic ones included. The values in HSE06-D3(BJ), rev-vdW-DF2, RPBE and ωB97M-V are such single points on r²SCAN+rVV10's structures, and not those methods' own minima or saddles. RPBE has no dispersion term, so can put a state that dispersion binds, as it does a large adsorbed molecule, far too high.", "search": "Paths were searched with the potential PET-MAD (PET-MAD-S 1.6, learned from r²SCAN without spin), with D3(BJ) added. From 1 choice of reacting atoms it relaxed 112 poses with the bonds half made, tried to climb from 16 of them to saddles, and drove the bonds from 10 other starts, and found 26 paths, repeats included. 4 of the lowest paths were then tried in DFT. The record gives one that runs downhill from the gas if there is one, and otherwise the lowest, preferring those without side reactions. Each saddle has a negative curvature in DFT, and was followed down on both sides. A lower path, or another reaction altogether, may exist. Any barrier between the gas and the path's start wasn't searched for in DFT. Beside those counts, a second search from 34 new starts, with another learned potential, offered DFT one further path. The lowest product was also sought by a second search, from new starts.", "clusters": "A value “on a cluster” is the slab's in ωB97M-V, plus the named method's less ωB97M-V's on H11F3Si5, which is cut from each structure around the reacting atoms, with H on its 9 cut bonds. A gas is its own cluster. Those runs are the DFT code's, all-electron and scalar-relativistic, with the functionals in x2c-TZVPPall with added diffuse functions, and with no counterpoise correction. CCSD(T) is on restricted Hartree–Fock orbitals, with a frozen core and frozen natural orbitals, in x2c-TZVPPall, and MP2 adds the step to x2c-QZVPPall with diffuse functions, without extrapolating. Whatever the cluster leaves out, such as most of a molecule's binding by dispersion, stays the hybrid's. As a test of the cut, the change from r²SCAN+rVV10 to ωB97M-V in the barrier differs by 0.01 eV between cluster and slab, or 1% of that value.", "zero_point_terms": "They are harmonic, from the vibrations of 10 atoms at and around the reacting bonds, with all the others held.", "warnings": "The optimiser's points go through the program's interface for dynamics, which can warn of a trajectory's energy whenever the search jumps to an unrelated structure. A real change of electronic state at a given structure shows against its single point, and is then listed as a doubt."}, "known_errors": ["Where 17 saddles from the same search were set against experiments, mostly for small molecules on silicon and metals, r²SCAN+rVV10's energy from the gas was off by 0.38 eV on average (70% of their mean size), and too low in 16. Against seven measured activation energies of eliminations from silanes, halodisilanes and germanes in the gas, r²SCAN+rVV10 with zero-point terms was off by 0.18 eV on average (8%), and missed our mark on the changes between like reactions (0.28 eV off, or about 100% of their mean size). On those molecules ωB97M-V (7%) and CCSD(T) (5%) met our marks. The highest step of one atom's removal didn't predict the measured activation energies of eight whole etches of Si and SiO₂, and missed our mark. Three of those, all by halogens or their atoms, had a stage for which no path to a stable product was found, and the other five were off by 0.8 eV on average (about 80%).", "In a random 44 steps with a whole barrier, a harder search from another seed moved that by a mean 0.04 eV (3%), and lowered no highest saddle by over 0.05 eV, but in two it found only a barrier 0.3 or 0.5 eV (5 or 48%) higher. Of eight with a partial or stray path, it lowered one by 1.05 eV (75% of those barriers' mean). Of 11 with no barrier, it gave a saddle in one. ", "Energies are electronic ones, extrapolated to no smearing, with no zero-point, thermal or entropy terms and no spin–orbit coupling. They hold for this slab and coverage, and the slab's size wasn't varied for this case."], "reacting_bonds": {"mechanism_searched": "The reacting Si atom gains F, and the Si atom from which it parts gains H.", "site_and_mechanism": "directly", "bonds_to_form": ["Si72–F76", "Si46–H77"], "bonds_to_break": ["F76–H77", "Si72–Si46"]}, "outcome": "One saddle was found on the path.", "values": [{"quantity": "barrier", "definition": "The energy of the saddle less that of the adsorbed complex. The path itself starts 0.11 eV above the latter, and no barrier between those two was calculated.", "eV": {"r²SCAN+rVV10": 1.33, "CCSD(T) on a cluster": 1.73, "HSE06-D3(BJ)": 1.55, "rev-vdW-DF2": 1.34, "RPBE": 1.52, "ωB97M-V": 1.57}, "agreement": "The slab's 4 methods with dispersion span 0.24 eV, or 18% of r²SCAN+rVV10's value.", "zero_point_term_to_add_eV": {"r²SCAN+rVV10": -0.11}}, {"quantity": "saddle's energy from the gas", "definition": "The energy of the saddle less that of the reactants apart. It's negative where the saddle lies below the gas's level.", "eV": {"r²SCAN+rVV10": 1.05, "CCSD(T) on a cluster": 1.46, "HSE06-D3(BJ)": 1.3, "rev-vdW-DF2": 1.1, "RPBE": 1.47, "ωB97M-V": 1.3}, "agreement": "The slab's 4 methods with dispersion agree on the sign, and span 0.25 eV, or 24% of r²SCAN+rVV10's value. RPBE, without dispersion, has the same sign as r²SCAN+rVV10.", "zero_point_term_to_add_eV": {"r²SCAN+rVV10": -0.05}}, {"quantity": "reverse barrier", "definition": "The energy of the saddle less that of the path's end.", "eV": {"r²SCAN+rVV10": 2.65, "CCSD(T) on a cluster": 3.08, "HSE06-D3(BJ)": 2.66, "rev-vdW-DF2": 2.54, "RPBE": 2.81, "ωB97M-V": 2.9}, "agreement": "The slab's 4 methods with dispersion span 0.36 eV, or 14% of r²SCAN+rVV10's value.", "zero_point_term_to_add_eV": {"r²SCAN+rVV10": -0.09}}, {"quantity": "adsorption energy", "definition": "The energy of the adsorbed complex less that of the reactants apart. It's negative where the gas binds, before it reacts. Only places near the reacting sites were searched.", "eV": {"r²SCAN+rVV10": -0.28, "CCSD(T) on a cluster": -0.27, "HSE06-D3(BJ)": -0.25, "rev-vdW-DF2": -0.24, "RPBE": -0.05, "ωB97M-V": -0.27}, "agreement": "The slab's 4 methods with dispersion agree on the sign, and span 0.04 eV, or 14% of r²SCAN+rVV10's value. RPBE, without dispersion, has the same sign as r²SCAN+rVV10.", "zero_point_term_to_add_eV": {"r²SCAN+rVV10": 0.06}}, {"quantity": "reaction energy", "definition": "The energy of the products apart less that of the reactants apart. It's negative where the step releases energy. The surface after was relaxed from this path's end, and may not be in its lowest form.", "eV": {"r²SCAN+rVV10": -1.44, "CCSD(T) on a cluster": -1.46, "HSE06-D3(BJ)": -1.17, "rev-vdW-DF2": -1.3, "RPBE": -1.46, "ωB97M-V": -1.44}, "agreement": "The slab's 4 methods with dispersion agree on the sign, and span 0.27 eV, or 19% of r²SCAN+rVV10's value. RPBE, without dispersion, has the same sign as r²SCAN+rVV10.", "zero_point_term_to_add_eV": {"r²SCAN+rVV10": 0.02}}, {"quantity": "reaction energy before anything leaves", "definition": "The energy of the path's end less that of the reactants apart.", "eV": {"r²SCAN+rVV10": -1.6, "CCSD(T) on a cluster": -1.62, "HSE06-D3(BJ)": -1.36, "rev-vdW-DF2": -1.44, "RPBE": -1.34, "ωB97M-V": -1.6}, "agreement": "The slab's 4 methods with dispersion agree on the sign, and span 0.24 eV, or 15% of r²SCAN+rVV10's value. RPBE, without dispersion, has the same sign as r²SCAN+rVV10.", "zero_point_term_to_add_eV": {"r²SCAN+rVV10": 0.04}}, {"quantity": "desorption energy of what leaves", "definition": "The energy of the products apart less that of the path's end. It includes the surface's relaxation afterwards, and no barrier to it was searched for.", "eV": {"r²SCAN+rVV10": 0.16, "CCSD(T) on a cluster": 0.16, "HSE06-D3(BJ)": 0.19, "rev-vdW-DF2": 0.14, "RPBE": -0.11, "ωB97M-V": 0.17}, "agreement": "The slab's 4 methods with dispersion agree on the sign, and span 0.05 eV, or 31% of r²SCAN+rVV10's value. RPBE, without dispersion, has the opposite sign to r²SCAN+rVV10.", "zero_point_term_to_add_eV": {"r²SCAN+rVV10": -0.01}}], "rate_constants": {"about": "log₁₀ of rates in s⁻¹ over one saddle at one site, by harmonic transition-state theory. Each takes its method's energies, and r²SCAN+rVV10's quantum vibrations of the atoms that the zero-point terms cover, with those under 50 cm⁻¹ raised to that. The spread is that of the methods with dispersion. It isn't the whole error, since tunnelling, other paths, anharmonic motion and the other atoms' entropy are left out. None is given where a barrier is too low for the theory, or from a molecule that the method binds by under 3kT. They haven't been checked against measurements, and aren't rates of growth or etching.", "tables": [{"of": "From the gas over the saddle. It's for a free site and an ideal gas at 1 Torr, and holds while adsorbed molecules mostly desorb again. None is given where they would mostly fill the site.", "rates": [{"celsius": 25, "log10_per_second": {"r²SCAN+rVV10": -14.1, "CCSD(T) on a cluster": -21.1, "HSE06-D3(BJ)": -18.3, "rev-vdW-DF2": -15.0, "RPBE": -21.3, "ωB97M-V": -18.3}, "spread_in_decades": 7.0}, {"celsius": 250, "log10_per_second": {"r²SCAN+rVV10": -7.0, "CCSD(T) on a cluster": -11.0, "HSE06-D3(BJ)": -9.4, "rev-vdW-DF2": -7.5, "RPBE": -11.1, "ωB97M-V": -9.4}, "spread_in_decades": 4.0}, {"celsius": 600, "log10_per_second": {"r²SCAN+rVV10": -3.1, "CCSD(T) on a cluster": -5.5, "HSE06-D3(BJ)": -4.6, "rev-vdW-DF2": -3.4, "RPBE": -5.6, "ωB97M-V": -4.6}, "spread_in_decades": 2.4}]}, {"of": "From the adsorbed complex over the saddle. The molecule can desorb instead, so this doesn't rank gases by how readily they react.", "rates": [{"celsius": 25, "log10_per_second": {"r²SCAN+rVV10": -9.1, "CCSD(T) on a cluster": -15.7, "HSE06-D3(BJ)": -12.7, "rev-vdW-DF2": -9.2, "RPBE": null, "ωB97M-V": -13.0}, "spread_in_decades": 6.6}, {"celsius": 250, "log10_per_second": {"r²SCAN+rVV10": -0.3, "CCSD(T) on a cluster": -4.1, "HSE06-D3(BJ)": -2.4, "rev-vdW-DF2": -0.4, "RPBE": null, "ωB97M-V": -2.6}, "spread_in_decades": 3.8}]}, {"of": "Backwards from the path's end over the saddle. The molecule can desorb instead, so this doesn't rank gases by how readily they react.", "rates": [{"celsius": 25, "log10_per_second": {"r²SCAN+rVV10": -31.6, "CCSD(T) on a cluster": -38.8, "HSE06-D3(BJ)": -31.7, "rev-vdW-DF2": -29.7, "RPBE": null, "ωB97M-V": -35.9}, "spread_in_decades": 9.1}, {"celsius": 250, "log10_per_second": {"r²SCAN+rVV10": -12.9, "CCSD(T) on a cluster": -17.0, "HSE06-D3(BJ)": -13.0, "rev-vdW-DF2": null, "RPBE": null, "ωB97M-V": -15.4}}]}]}, "notes": ["A separate search over sites and conformers found no product of this equation alone that lies more than 0.05 eV below this path's."], "states": {"about": "All of these are r²SCAN+rVV10's, unless a key names another method. An atom's number is its place in the cell, and a bonded neighbour is any atom within about 1.3 times the sum of the covalent radii, which at a saddle can be a mere contact. Energies count from the surface before the step, with any arriving gas far away. An imaginary wavenumber is from DFT's curvature along a direction that the optimiser's model gave, so its size is a lower limit. Stiff vibrations are the harmonic ones above 1300 cm⁻¹, of the atoms around the reacting bonds alone. Bader's charges are left out where their basins were doubtful, and on a slab with covalent bonds between like atoms, where their signs can mislead. Löwdin's are on another scale, and are too positive by the electrons that their orbitals miss, as their mean shows. A slab's gap and edges are those of the whole thin slab at its k-points, surface states and underside included, so they aren't the material's own. Those points omit Γ, so they can overstate even the slab's gap, and serve only to compare states. Where a molecule has no bound empty level, its LUMO is a state of its box. The dipole is the whole cell's, and is positive where its positive end is on top.", "in_order": [{"state": "the surface before the step", "is": "a minimum", "lengths_Å": {"Si72–Si46": 2.33}, "stiff_vibrations_per_cm": [2229], "bonded_neighbours_Å": {"Si46": "Si72 2.33, Si37 2.35, Si45 2.35, Si43 2.35", "Si72": "H73 1.48, F75 1.59, F74 1.59, Si46 2.33"}, "loewdin_charges_e": {"Si46": -0.06, "Si72": 1.37, "mean of all atoms": 0.04}, "gap_eV": {"r²SCAN+rVV10": 1.42, "HSE06-D3(BJ)": 1.85}, "band_edges_from_the_vacuum_eV": {"r²SCAN+rVV10": {"highest_filled": -5.29, "lowest_empty": -3.87}, "HSE06-D3(BJ)": {"highest_filled": -5.54, "lowest_empty": -3.7}}, "dipole_e_Å": -0.16}, {"state": "the arriving gas", "is": "a molecule of HF", "lengths_Å": {"F76–H77": 0.92}, "stiff_vibrations_per_cm": [4095], "bonded_neighbours_Å": {"F76": "H77 0.92", "H77": "F76 0.92"}, "loewdin_charges_e": {"F76": -0.46, "H77": 0.53, "mean of all atoms": 0.04}, "homo_lumo_gap_eV": {"r²SCAN+rVV10": 9.73, "HSE06-D3(BJ)": 10.74}}, {"state": "the adsorbed complex", "is": "a minimum off the path, the lowest that was found with the gas whole, which may lie at another site", "energy_eV": -0.28, "lengths_Å": {"F76–H77": 0.93, "H77–F74": 1.81, "F76–F74": 2.74}, "stiff_vibrations_per_cm": [2239, 3921], "bonded_neighbours_Å": {"F74": "Si72 1.61", "F76": "H77 0.93", "H77": "F76 0.93"}, "loewdin_charges_e": {"F74": -0.48, "F76": -0.47, "H77": 0.5, "mean of all atoms": 0.04}, "gap_eV": {"r²SCAN+rVV10": 1.42, "HSE06-D3(BJ)": 1.85}, "dipole_e_Å": -0.21}, {"state": "the path's start", "is": "a minimum", "energy_eV": -0.17, "lengths_Å": {"Si72–F76": 2.93, "Si46–H77": 3.87, "F76–H77": 0.93, "Si72–Si46": 2.35}}, {"state": "the saddle", "is": "a saddle", "energy_eV": 1.05, "lengths_Å": {"Si72–F76": 1.91, "Si46–H77": 1.79, "F76–H77": 1.21, "Si72–Si46": 2.61}, "angles_deg": {"H77–F76–Si72": 66, "Si46–Si72–F76": 81, "F76–H77–Si46": 169, "Si72–Si46–H77": 43}, "imaginary_wavenumber_per_cm": 974, "stiff_vibrations_per_cm": [1417, 2301], "bonded_neighbours_Å": {"Si46": "H77 1.79, Si45 2.35, Si43 2.35, Si37 2.37, Si72 2.61", "Si72": "H73 1.46, H77 1.80, F74 1.58, F75 1.62, F76 1.91, Si46 2.61", "F76": "H77 1.21, Si72 1.91", "H77": "F76 1.21, Si46 1.79, Si72 1.80"}, "loewdin_charges_e": {"Si46": -0.02, "Si72": 1.54, "F76": -0.45, "H77": 0.26, "mean of all atoms": 0.04}, "gap_eV": {"r²SCAN+rVV10": 1.43, "HSE06-D3(BJ)": 1.85}, "dipole_e_Å": -0.23}, {"state": "the path's end", "is": "a minimum", "energy_eV": -1.6, "lengths_Å": {"Si72–F76": 1.57, "Si46–H77": 1.49, "F76–H77": 2.84, "Si72–Si46": 4.35}, "stiff_vibrations_per_cm": [2160, 2353], "bonded_neighbours_Å": {"Si46": "H77 1.49, Si43 2.34, Si37 2.35, Si45 2.35", "Si72": "H73 1.46, F74 1.57, F75 1.57, F76 1.57", "F76": "Si72 1.57", "H77": "Si46 1.49"}, "loewdin_charges_e": {"Si46": 0.16, "Si72": 1.85, "F76": -0.47, "H77": -0.07, "mean of all atoms": 0.04}, "gap_eV": {"r²SCAN+rVV10": 1.42, "HSE06-D3(BJ)": 1.85}, "dipole_e_Å": 0.22}, {"state": "the surface after the step", "is": "a minimum", "lengths_Å": {"Si46–H77": 1.5}, "stiff_vibrations_per_cm": [2145], "bonded_neighbours_Å": {"Si46": "H77 1.50, Si37 2.35, Si45 2.35, Si43 2.35", "H77": "Si46 1.50"}, "loewdin_charges_e": {"Si46": 0.15, "H77": -0.05, "mean of all atoms": 0.04}, "gap_eV": {"r²SCAN+rVV10": 1.42, "HSE06-D3(BJ)": 1.85}, "band_edges_from_the_vacuum_eV": {"r²SCAN+rVV10": {"highest_filled": -5.04, "lowest_empty": -3.62}, "HSE06-D3(BJ)": {"highest_filled": -5.27, "lowest_empty": -3.43}}, "dipole_e_Å": 0.0}, {"state": "the leaving gas", "is": "a molecule of SiHF₃", "lengths_Å": {"Si72–F76": 1.57}, "stiff_vibrations_per_cm": [2356], "bonded_neighbours_Å": {"Si72": "H73 1.46, F75 1.57, F74 1.57, F76 1.57", "F76": "Si72 1.57"}, "loewdin_charges_e": {"Si72": 1.88, "F76": -0.48, "mean of all atoms": 0.06}, "homo_lumo_gap_eV": {"r²SCAN+rVV10": 9.86, "HSE06-D3(BJ)": 10.46}}]}, "structures": {"about": "Positions in Å of the reacting groups and the atoms that hold them, with the vacuum along +z. The minima and saddles are r²SCAN+rVV10's. The slab is periodic in its plane, so two bonded atoms may be printed a cell apart.", "the path's start": "Si37 5.78 5.54 13.81; Si43 1.93 5.54 13.78; Si45 3.85 2.22 13.77; Si46 3.85 4.44 14.56; Si72 3.60 4.33 16.89; H73 4.63 3.66 17.70; F74 3.30 5.78 17.46; F75 2.25 3.50 17.11; F76 6.09 5.81 17.36; H77 5.93 6.64 16.96", "the saddle": "Si37 5.78 5.55 13.74; Si43 1.90 5.56 13.80; Si45 3.85 2.19 13.79; Si46 3.84 4.43 14.51; Si72 3.45 4.26 17.08; H73 4.07 3.27 17.97; F74 2.75 5.53 17.73; F75 2.13 3.44 16.63; F76 5.11 5.22 17.10; H77 4.71 4.94 15.99", "the path's end": "Si37 5.77 5.55 13.77; Si43 1.92 5.55 13.76; Si45 3.84 2.21 13.79; Si46 3.84 4.44 14.52; Si72 4.61 3.12 18.59; H73 5.02 2.54 19.87; F74 3.79 4.44 18.83; F75 3.70 2.12 17.80; F76 5.86 3.47 17.72; H77 3.82 4.48 16.02"}, "run_times": ["relaxations with the learned potential PET-MAD and D3(BJ) (75 atoms): 53 s on 8 vCPUs (AMD EPYC).", "r²SCAN+rVV10 relaxation, with the learned potential PET-MAD choosing the steps, 13 runs (72 to 77 atoms): 27 to 183 s each on 16 vCPUs (AMD EPYC, Intel Xeon).", "r²SCAN+rVV10 single point, with a search for lower electronic states, 16 runs (72 to 77 atoms): 47 to 220 s each on 16 vCPUs (AMD EPYC, Intel Xeon).", "search for the step's paths with the learned potential PET-MAD and D3(BJ) (77 atoms): 1,269 s on 16 vCPUs (AMD EPYC).", "starts for a second search with the learned potential PET-MAD and D3(BJ) (77 atoms): 137 s on 8 vCPUs (Intel Xeon).", "searches for saddles and their ends with a learned potential, and not DFT (77 atoms): 59 s on one shared H100.", "single points on a second search's paths with the learned potential PET-MAD and D3(BJ) (77 atoms): 41 s on 4 vCPUs (Intel Xeon).", "r²SCAN+rVV10 relaxation of a molecule in the DFT code, with the learned potential PET-MAD choosing the steps, 3 runs (2 to 5 atoms): 11 to 55 s each on 8 vCPUs (AMD EPYC, Intel Xeon).", "r²SCAN+rVV10 single point of a molecule in the DFT code, with a search for lower electronic states, 3 runs (2 to 5 atoms): 17 to 87 s each on 8 vCPUs (AMD EPYC, Intel Xeon).", "r²SCAN+rVV10 search for saddles and their ends in the DFT code, with the learned potential PET-MAD choosing the steps (77 atoms): 540 s on 16 vCPUs (AMD EPYC).", "search for the lowest product with the learned potential PET-MAD and D3(BJ) (77 atoms): 86 s on 16 vCPUs (AMD EPYC).", "first guesses at the step's saddles with the learned potential PET-MAD and D3(BJ) (77 atoms): 315 s on 16 vCPUs (AMD EPYC).", "relaxations with a learned potential, and not DFT (72 atoms): 21 s on one shared H100.", "checks of the proposed structures with the learned potential PET-MAD and D3(BJ) (77 atoms): 24 s on 8 vCPUs (Intel Xeon).", "rev-vdW-DF2 single point of a molecule in the DFT code, with a search for lower electronic states, 2 runs (2 to 5 atoms): 9 to 63 s each on 8 vCPUs (AMD EPYC, Intel Xeon).", "RPBE single point of a molecule in the DFT code, with a search for lower electronic states, 2 runs (2 to 5 atoms): 6 to 44 s each on 8 vCPUs (AMD EPYC, Intel Xeon).", "HSE06-D3(BJ) single point of a molecule in the DFT code, with a search for lower electronic states, 2 runs (2 to 5 atoms): 12 to 27 s each on 8 vCPUs (AMD EPYC).", "ωB97M-V single point of a molecule in the DFT code, with a search for lower electronic states, 2 runs (2 to 5 atoms): 30 to 200 s each on 8 vCPUs (AMD EPYC, Intel Xeon).", "rev-vdW-DF2 single point, with a search for lower electronic states (75 atoms): 41 s on 16 vCPUs (AMD EPYC).", "RPBE single point, with a search for lower electronic states (75 atoms): 51 s on 16 vCPUs (Intel Xeon).", "HSE06-D3(BJ) single point, with a search for lower electronic states (75 atoms): 13 s on one H200.", "ωB97M-V single point, with a search for lower electronic states (75 atoms): 1,222 s on 16 vCPUs (AMD EPYC).", "rev-vdW-DF2 single points on 4 structures in the DFT code, with a search for lower electronic states (77 atoms): 327 s on 16 vCPUs (Intel Xeon).", "RPBE single points on 4 structures in the DFT code, with a search for lower electronic states (77 atoms): 190 s on 16 vCPUs (Intel Xeon).", "HSE06-D3(BJ) single points on 4 structures in the DFT code, with a search for lower electronic states (77 atoms): 1,270 s on 16 vCPUs (AMD EPYC).", "ωB97M-V single points on 4 structures in the DFT code, with a search for lower electronic states (77 atoms): 10,838 s on 16 vCPUs (AMD EPYC 9755).", "r²SCAN+rVV10 force constants by finite differences in the DFT code, 5 runs (72 to 77 atoms): 319 to 886 s each on 16 vCPUs (AMD EPYC, Intel Xeon).", "r²SCAN+rVV10 force constants by finite differences in the DFT code, 2 runs (2 to 5 atoms): 25 to 150 s each on 8 vCPUs (AMD EPYC).", "single points of a molecule or a capped cluster in HSE06-D3(BJ), ωB97M-V, r²SCAN+rVV10, in a triple-zeta basis, in the DFT code, 7 runs (2 to 19 atoms): 3 to 41 s each on 8 vCPUs (AMD EPYC, Intel Xeon).", "CCSD(T) of a molecule or a capped cluster in a triple-zeta basis, with MP2 in a quadruple-zeta one, in the DFT code, 4 runs (17 to 19 atoms): 85 to 239 s each on 16 vCPUs (Intel Xeon).", "CCSD(T) of a molecule or a capped cluster in a triple-zeta basis, with MP2 in a quadruple-zeta one, in the DFT code, 3 runs (2 to 14 atoms): 4 to 134 s each on 8 vCPUs (AMD EPYC, Intel Xeon)."]}